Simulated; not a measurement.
{"material": "β-Ga₂O₃/β-Al₁.₂₅In₀.₂₅Ga₀.₅O₃ on β-Al₁.₂₅In₀.₂₅Ga₀.₅O₃(001)", "family": "junctions of β-Ga₂O₃'s alloys", "design": {"substrate": "beta-Al1.25In0.25Ga0.5O3", "face": "001", "first": "beta-Ga2O3", "second": "beta-Al1.25In0.25Ga0.5O3"}, "junction": "β-Ga₂O₃/β-Al₁.₂₅In₀.₂₅Ga₀.₅O₃ on β-Al₁.₂₅In₀.₂₅Ga₀.₅O₃(001)", "structure": "β-gallia", "substrate": "β-Al₁.₂₅In₀.₂₅Ga₀.₅O₃", "face": "(001)", "method": {"program": "dft", "version": "0.2.0 for most permittivities and relaxations of superlattices", "settings": "PAW at 520 eV. Each layer is relaxed in r²SCAN as a strained bulk crystal. Its band edges are those of a dielectric-dependent hybrid, which is PBE0 with its share of exact exchange set once to the inverse of the layer's electronic permittivity in r²SCAN. r²SCAN adds the shifts from a finer k-mesh and from spin–orbit coupling. The potentials at the atoms of an r²SCAN superlattice line up the two layers, whose middles are held while the interfaces relax, and the barriers are the mean of its two interfaces'."}, "check_against_measurements": {"summary": "The barrier for electrons was compared with 10 measured junctions of β-(Al,Ga)₂O₃ on β-Ga₂O₃ (Bhuiyan et al., 2020, 2021 and 2023; Wakabayashi et al., 2018), each a valence offset from photoemission plus measured gaps, with up to 52% Al, which was rounded to eighths. Its mean error was 0.07 eV in a value and 0.12 eV in a change between two junctions, but nine of the ten come from one laboratory and are uncertain by 0.15 to 0.2 eV, and four are on (100), which isn't offered here since its calculated value depends by up to 0.2 eV on where the alloy's cell is cut. The barrier for holes, on which the type of alignment rests, failed its check, and the face's effect, alloys with In or more Al, other substrates and the gaps are unchecked.", "properties": {"barrier for electrons": {"bar": "met", "least_change_taken_as_resolved": "0.2 eV"}}, "failed": {"barrier for holes": "an error in a change of 0.133 eV, against a bar of 0.06 and 0.125 for predicting no change"}}, "warnings": "An alloy is one small ordered cell, the interfaces are undoped, and the atoms don't vibrate. Whether a layer could be grown, or would relax its strain, separate or take another structure, is untested.", "definitions": "The barrier for electrons is the second layer's conduction edge less the first's, and that for holes is the first's valence edge less the second's. Of the four methods, the last is the result, and the only one that the check against measurements speaks of. The substrate only sets the lattice in the plane. Strain is positive under tension, against a lattice that in an alloy is interpolated linearly between calculated ones.", "barriers_from_the_first_layer_into_the_second_eV": {"r²SCAN": {"electrons": 0.6, "holes": -0.087}, "HSE06": {"electrons": 0.518, "holes": -0.058}, "dielectric-dependent hybrid": {"electrons": 0.65, "holes": 0.197}, "that hybrid with spin–orbit coupling": {"electrons": 0.65, "holes": 0.197}}, "calculated_alignment": "straddling (type I)", "layers": [{"material": "β-Ga₂O₃", "is_an_ordered_model_of_an_alloy": false, "strains_along_the_cell_vectors_in_the_plane_percent": [-0.79, -1.12], "principal_strains_in_the_plane_percent": [-1.12, -0.79], "strain_along_the_growth_percent": 0.6, "mean_bonds_A": {"Ga–O": 1.989, "Ga–O in tetrahedra": 1.839}, "electronic_permittivity_r2scan": 3.76, "share_of_exact_exchange": 0.266, "orbitals_of_the_edges_r2scan": {"valence": {"O 2p": 0.986, "Ga 3d": 0.007}, "conduction": {"O 2s": 0.321, "O 2p": 0.009, "Ga 4s": 0.654, "Ga 4p": 0.015}}, "gap_eV": {"r²SCAN": 3.118, "HSE06": 4.266, "dielectric-dependent hybrid": 5.149, "that hybrid with spin–orbit coupling": 5.149}, "structure_before_relaxing_A": {"symbols": ["O", "O", "O", "O", "O", "O", "O", "O", "O", "O", "O", "O", "Ga", "Ga", "Ga", "Ga", "Ga", "Ga", "Ga", "Ga"], "cell": [[12.157, 0.0, 0.0], [0.0, 3.005, 0.0], [-1.394635, 0.0, 5.67366]], "positions": [[1.852495, 0.0, 0.624103], [7.930995, 1.5025, 0.624103], [5.671451, 0.0, 1.458131], [11.749951, 1.5025, 1.458131], [9.444384, 0.0, 2.47939], [3.365884, 1.5025, 2.47939], [1.317982, 0.0, 3.194271], [7.396482, 1.5025, 3.194271], [5.090914, 0.0, 4.21553], [-0.987586, 1.5025, 4.21553], [8.90987, 0.0, 5.049558], [2.83137, 1.5025, 5.049558], [7.585705, 0.0, 1.781529], [1.507205, 1.5025, 1.781529], [3.176661, 0.0, 3.892131], [9.255161, 1.5025, 3.892131], [10.77697, 0.0, 1.1631], [4.69847, 1.5025, 1.1631], [-0.014605, 0.0, 4.51056], [6.063895, 1.5025, 4.51056]]}, "structure_after_relaxing_A": {"symbols": ["O", "O", "O", "O", "O", "O", "O", "O", "O", "O", "O", "O", "Ga", "Ga", "Ga", "Ga", "Ga", "Ga", "Ga", "Ga"], "cell": [[12.157, 0.0, 0.0], [0.0, 3.005, 0.0], [-1.382089, 0.0, 5.6748]], "positions": [[1.870684, 0.0, 0.62527], [7.949184, 1.5025, 0.62527], [5.67471, 0.0, 1.44289], [11.75321, 1.5025, 1.44289], [9.452411, 0.0, 2.484263], [3.373911, 1.5025, 2.484263], [1.3225, 0.0, 3.190537], [7.401, 1.5025, 3.190537], [5.1002, 0.0, 4.23191], [-0.9783, 1.5025, 4.23191], [8.904226, 0.0, 5.049531], [2.825726, 1.5025, 5.049531], [7.569621, 0.0, 1.791017], [1.491121, 1.5025, 1.791017], [3.205289, 0.0, 3.883783], [9.283789, 1.5025, 3.883783], [10.75025, 0.0, 1.147855], [4.67175, 1.5025, 1.147855], [0.02466, 0.0, 4.526946], [6.10316, 1.5025, 4.526946]]}}, {"material": "β-Al₁.₂₅In₀.₂₅Ga₀.₅O₃", "is_an_ordered_model_of_an_alloy": true, "strains_along_the_cell_vectors_in_the_plane_percent": [0.0, 0.0], "principal_strains_in_the_plane_percent": [0.0, 0.0], "strain_along_the_growth_percent": 0.24, "mean_bonds_A": {"In–O": 2.127, "Al–O": 1.951, "Al–O in tetrahedra": 1.783, "Ga–O in tetrahedra": 1.837}, "electronic_permittivity_r2scan": 3.31, "share_of_exact_exchange": 0.302, "orbitals_of_the_edges_r2scan": {"valence": {"O 2p": 0.978, "Al 3p": 0.013}, "conduction": {"O 2s": 0.277, "O 2p": 0.115, "In 5s": 0.178, "In 5p": 0.007, "Al 3s": 0.153, "Al 3p": 0.015, "Ga 4s": 0.251}}, "gap_eV": {"r²SCAN": 3.63, "HSE06": 4.727, "dielectric-dependent hybrid": 5.996, "that hybrid with spin–orbit coupling": 5.997}, "structure_before_relaxing_A": {"symbols": ["O", "O", "O", "O", "O", "O", "O", "O", "O", "O", "O", "O", "In", "Al", "Al", "Al", "Al", "Ga", "Al", "Ga"], "cell": [[12.157, 0.0, 0.0], [0.0, 3.005, 0.0], [-1.338045, 0.0, 5.584952]], "positions": [[1.85872, 0.0, 0.614345], [7.93722, 1.5025, 0.614345], [5.685994, 0.0, 1.435333], [11.764494, 1.5025, 1.435333], [9.469113, 0.0, 2.440624], [3.390613, 1.5025, 2.440624], [1.349842, 0.0, 3.144328], [7.428342, 1.5025, 3.144328], [5.132961, 0.0, 4.149619], [-0.945539, 1.5025, 4.149619], [8.960235, 0.0, 4.970607], [2.881735, 1.5025, 4.970607], [7.603474, 0.0, 1.753675], [1.524974, 1.5025, 1.753675], [3.215481, 0.0, 3.831277], [9.293981, 1.5025, 3.831277], [10.788571, 0.0, 1.144915], [4.710071, 1.5025, 1.144915], [0.030384, 0.0, 4.440037], [6.108884, 1.5025, 4.440037]]}, "structure_after_relaxing_A": {"symbols": ["O", "O", "O", "O", "O", "O", "O", "O", "O", "O", "O", "O", "In", "Al", "Al", "Al", "Al", "Ga", "Al", "Ga"], "cell": [[12.157, 0.0, 0.0], [0.0, 3.005, 0.0], [-1.33636, 0.0, 5.598608]], "positions": [[1.781895, 0.0, 0.632279], [8.02589, 1.5025, 0.440901], [5.528732, -0.0, 1.351155], [11.791018, 1.5025, 1.472352], [9.675815, -0.0, 2.553609], [3.253768, 1.5025, 2.416206], [1.29889, -0.0, 3.162443], [7.54991, 1.5025, 3.334275], [4.990582, 0.0, 4.053315], [-0.838173, 1.5025, 4.232874], [9.197922, 0.0, 5.073913], [2.820549, 1.5025, 4.861966], [7.615483, -0.0, 1.792158], [1.451341, 1.5025, 1.772795], [3.123302, 0.0, 3.749838], [9.462925, 1.5025, 3.955941], [10.890928, 0.0, 1.213238], [4.523482, 1.5025, 1.050458], [0.057184, 0.0, 4.491471], [6.00496, 1.5025, 4.37489]]}}], "superlattice": {"thicknesses_A": {"β-Al₁.₂₅In₀.₂₅Ga₀.₅O₃": 14.0, "β-Ga₂O₃": 14.2}, "atoms_held": [1, 4, 7, 10, 13, 16, 19, 21, 23, 25, 26, 28, 31, 34, 37, 39, 41, 44, 46, 48, 51, 53, 54, 56, 58, 60, 63, 66, 69, 72, 75, 78, 80, 82, 85, 88, 91, 93, 95, 98], "structure_before_relaxing_A": {"symbols": ["O", "O", "O", "O", "O", "O", "O", "O", "O", "O", "O", "O", "O", "O", "O", "O", "O", "O", "O", "O", "O", "O", "O", "O", "O", "O", "O", "O", "O", "O", "In", "In", "In", "Al", "Al", "Al", "Al", "Al", "Al", "Al", "Al", "Al", "Al", "Ga", "Ga", "Ga", "Al", "Al", "Ga", "Ga", "O", "O", "O", "O", "O", "O", "O", "O", "O", "O", "O", "O", "O", "O", "O", "O", "O", "O", "O", "O", "O", "O", "O", "O", "O", "O", "O", "O", "O", "O", "Ga", "Ga", "Ga", "Ga", "Ga", "Ga", "Ga", "Ga", "Ga", "Ga", "Ga", "Ga", "Ga", "Ga", "Ga", "Ga", "Ga", "Ga", "Ga", "Ga"], "cell": [[12.157, 0.0, 0.0], [0.0, 3.005, 0.0], [5.360878, 0.0, 28.18352]], "positions": [[1.781895, 0.0, 0.632279], [12.602535, 0.0, 6.230887], [11.266175, 0.0, 11.829495], [8.02589, 1.5025, 0.440901], [6.68953, 1.5025, 6.039509], [5.35317, 1.5025, 11.638117], [5.528732, 0.0, 1.351155], [4.192372, 0.0, 6.949763], [2.856012, 0.0, 12.548371], [11.791018, 1.5025, 1.472352], [10.454658, 1.5025, 7.07096], [9.118298, 1.5025, 12.669568], [9.675815, 0.0, 2.553609], [8.339455, 0.0, 8.152217], [7.003095, 0.0, 13.750825], [3.253768, 1.5025, 2.416206], [1.917408, 1.5025, 8.014814], [12.738048, 1.5025, 13.613422], [1.29889, 0.0, 3.162443], [12.11953, 0.0, 8.761051], [7.54991, 1.5025, 3.334275], [6.21355, 1.5025, 8.932883], [4.990582, 0.0, 4.053315], [3.654222, 0.0, 9.651923], [11.318827, 1.5025, 4.232874], [9.982467, 1.5025, 9.831482], [9.197922, 0.0, 5.073913], [7.861562, 0.0, 10.672521], [2.820549, 1.5025, 4.861966], [13.641189, 1.5025, 10.460574], [7.615483, 0.0, 1.792158], [6.279123, 0.0, 7.390766], [4.942763, 0.0, 12.989374], [1.451341, 1.5025, 1.772795], [12.271981, 1.5025, 7.371403], [10.935621, 1.5025, 12.970011], [3.123302, 0.0, 3.749838], [1.786942, 0.0, 9.348446], [9.462925, 1.5025, 3.955941], [8.126565, 1.5025, 9.554549], [10.890928, 0.0, 1.213238], [9.554568, 0.0, 6.811846], [8.218208, 0.0, 12.410454], [4.523482, 1.5025, 1.050458], [3.187122, 1.5025, 6.649066], [14.007762, 1.5025, 12.247674], [12.214184, 0.0, 4.491471], [10.877824, 0.0, 10.090079], [6.00496, 1.5025, 4.37489], [4.6686, 1.5025, 9.973498], [9.99574, 0.0, 17.45919], [8.613651, 0.0, 23.13399], [3.91724, 1.5025, 17.45919], [14.692151, 1.5025, 23.13399], [13.799766, 0.0, 18.27681], [12.417677, 0.0, 23.95161], [7.721266, 1.5025, 18.27681], [6.339177, 1.5025, 23.95161], [5.420467, 0.0, 19.318183], [16.195378, 0.0, 24.992983], [11.498967, 1.5025, 19.318183], [10.116878, 1.5025, 24.992983], [10.829645, 0.0, 14.349657], [9.447556, 0.0, 20.024457], [8.065467, 0.0, 25.699257], [4.751145, 1.5025, 14.349657], [15.526056, 1.5025, 20.024457], [14.143967, 1.5025, 25.699257], [14.607345, 0.0, 15.39103], [13.225256, 0.0, 21.06583], [11.843167, 0.0, 26.74063], [8.528845, 1.5025, 15.39103], [7.146756, 1.5025, 21.06583], [5.764667, 1.5025, 26.74063], [6.254371, 0.0, 16.208651], [4.872282, 0.0, 21.883451], [15.647193, 0.0, 27.558251], [12.332871, 1.5025, 16.208651], [10.950782, 1.5025, 21.883451], [9.568693, 1.5025, 27.558251], [15.694677, 0.0, 18.624937], [14.312588, 0.0, 24.299737], [9.616177, 1.5025, 18.624937], [8.234088, 1.5025, 24.299737], [12.712434, 0.0, 15.042903], [11.330345, 0.0, 20.717703], [9.948256, 0.0, 26.392503], [6.633934, 1.5025, 15.042903], [5.251845, 1.5025, 20.717703], [16.026756, 1.5025, 26.392503], [6.718306, 0.0, 17.981775], [5.336217, 0.0, 23.656575], [12.796806, 1.5025, 17.981775], [11.414717, 1.5025, 23.656575], [9.531805, 0.0, 15.686066], [8.149716, 0.0, 21.360866], [6.767627, 0.0, 27.035666], [3.453305, 1.5025, 15.686066], [14.228216, 1.5025, 21.360866], [12.846127, 1.5025, 27.035666]]}, "structure_after_relaxing_A": {"symbols": ["O", "O", "O", "O", "O", "O", "O", "O", "O", "O", "O", "O", "O", "O", "O", "O", "O", "O", "O", "O", "O", "O", "O", "O", "O", "O", "O", "O", "O", "O", "In", "In", "In", "Al", "Al", "Al", "Al", "Al", "Al", "Al", "Al", "Al", "Al", "Ga", "Ga", "Ga", "Al", "Al", "Ga", "Ga", "O", "O", "O", "O", "O", "O", "O", "O", "O", "O", "O", "O", "O", "O", "O", "O", "O", "O", "O", "O", "O", "O", "O", "O", "O", "O", "O", "O", "O", "O", "Ga", "Ga", "Ga", "Ga", "Ga", "Ga", "Ga", "Ga", "Ga", "Ga", "Ga", "Ga", "Ga", "Ga", "Ga", "Ga", "Ga", "Ga", "Ga", "Ga"], "cell": [[12.157, 0.0, 0.0], [0.0, 3.005, 0.0], [5.360878, 0.0, 28.18352]], "positions": [[1.794579, 0.0, 0.686775], [12.602535, 0.0, 6.230887], [11.278869, 0.0, 11.815497], [8.088638, 1.5025, 0.428548], [6.68953, 1.5025, 6.039509], [5.329661, 1.5025, 11.629991], [5.538079, 0.0, 1.371803], [4.192372, 0.0, 6.949763], [2.814158, -0.0, 12.542835], [11.7827, 1.5025, 1.438207], [10.454658, 1.5025, 7.07096], [9.118295, 1.5025, 12.67042], [9.679757, 0.0, 2.559086], [8.339455, 0.0, 8.152217], [6.954461, -0.0, 13.667712], [3.254561, 1.5025, 2.438714], [1.917408, 1.5025, 8.014814], [12.745261, 1.5025, 13.610505], [1.29385, -0.0, 3.168005], [12.11953, 0.0, 8.761051], [7.546566, 1.5025, 3.322659], [6.21355, 1.5025, 8.932883], [4.989084, 0.0, 4.063579], [3.654222, 0.0, 9.651923], [11.321243, 1.5025, 4.227578], [9.982467, 1.5025, 9.831482], [9.197922, 0.0, 5.073913], [7.862578, -0.0, 10.661999], [2.820549, 1.5025, 4.861966], [13.634608, 1.5025, 10.449943], [7.628608, -0.0, 1.769834], [6.279123, 0.0, 7.390766], [4.874937, -0.0, 12.963989], [1.440566, 1.5025, 1.79918], [12.271981, 1.5025, 7.371403], [10.945728, 1.5025, 12.955741], [3.127691, 0.0, 3.757817], [1.786942, 0.0, 9.348446], [9.460071, 1.5025, 3.952139], [8.126565, 1.5025, 9.554549], [10.870378, -0.0, 1.198908], [9.554568, 0.0, 6.811846], [8.220127, -0.0, 12.391327], [4.53143, 1.5025, 1.085917], [3.187122, 1.5025, 6.649066], [13.986768, 1.5025, 12.23569], [12.214184, 0.0, 4.491471], [10.879145, -0.0, 10.080776], [6.00496, 1.5025, 4.37489], [4.666324, 1.5025, 9.962491], [10.029336, 0.0, 17.477628], [8.613651, 0.0, 23.13399], [3.901315, 1.5025, 17.466689], [14.692151, 1.5025, 23.13399], [13.799766, 0.0, 18.27681], [12.427202, 0.0, 23.968011], [7.721266, 1.5025, 18.27681], [6.335645, 1.5025, 23.922541], [5.420467, 0.0, 19.318183], [16.209634, 0.0, 25.017023], [11.498967, 1.5025, 19.318183], [10.102568, 1.5025, 24.970956], [10.788179, -0.0, 14.306288], [9.447556, 0.0, 20.024457], [8.040243, -0.0, 25.673059], [4.77448, 1.5025, 14.494774], [15.526056, 1.5025, 20.024457], [14.176931, 1.5025, 25.699028], [14.564408, -0.0, 15.354741], [13.225256, 0.0, 21.06583], [11.781806, -0.0, 26.709536], [8.572569, 1.5025, 15.458983], [7.146756, 1.5025, 21.06583], [5.808653, 1.5025, 26.723058], [6.301903, 0.0, 16.226069], [4.872282, 0.0, 21.883451], [15.789534, 0.0, 27.659903], [12.313837, 1.5025, 16.197302], [10.950782, 1.5025, 21.883451], [9.464541, 1.5025, 27.499403], [15.694677, 0.0, 18.624937], [14.347947, 0.0, 24.302189], [9.616177, 1.5025, 18.624937], [8.211433, 1.5025, 24.2874], [12.657867, -0.0, 15.013211], [11.330345, 0.0, 20.717703], [9.899501, -0.0, 26.34617], [6.704858, 1.5025, 15.08425], [5.251845, 1.5025, 20.717703], [16.058119, 1.5025, 26.463273], [6.726864, 0.0, 17.99683], [5.336217, 0.0, 23.656575], [12.787429, 1.5025, 17.977694], [11.414717, 1.5025, 23.656575], [9.568611, 0.0, 15.707222], [8.149716, 0.0, 21.360866], [6.786523, 0.0, 27.065713], [3.391253, 1.5025, 15.721419], [14.228216, 1.5025, 21.360866], [12.800308, 1.5025, 26.924582]]}}, "run_times": ["r²SCAN relaxation of a strained layer in the DFT code, 2 runs (20 atoms): 41 to 47 s each on 16 vCPUs (AMD EPYC, Intel Xeon).", "r²SCAN bands and permittivity of a strained layer in the DFT code, 2 runs (20 atoms): 175 to 188 s each on 16 vCPUs (Intel Xeon).", "r²SCAN, HSE06, dielectric-dependent hybrid and spin–orbit levels of a strained layer in the DFT code, 2 runs (20 atoms): 88 to 163 s each on 16 vCPUs (AMD EPYC, Intel Xeon).", "r²SCAN relaxation of the superlattice (100 atoms): 103 s on 16 vCPUs (AMD EPYC)."]}